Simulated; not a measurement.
{"formula": "K2OsI2Cl4", "space_group": "C2/m", "property": "magnetic ground state among collinear orders", "method": {"name": "r²SCAN+rVV10", "program": "dft", "known_error": "On insulators without a U in our tests, it told rightly whether a magnet has a net moment or is an antiferromagnet in 124 of 135, missed measured ordered moments by 0.4 μB on average, and gave an order to 9 of 22 that really have none. Its competing phases and elements may have used any of our builds. Put on one zero, their energies agreed within 0.13 meV per atom in nine of ten, but about one magnetic run in fifty ended in another state."}, "notes": ["The moments are spins alone, and a site's is that within a sphere whose radius is about 0.4 of its atom's shortest bond. That holds only a third to three quarters of a 4d or 5d ion's spin.", "The values with spin–orbit coupling rest on a further run, with no atom moved and the spins started along c. All the others leave it out.", "Without a U, the gap in r²SCAN+rVV10 of a compound with moments on an open d shell can be several times too narrow.", "The magnetic orders were compared without spin–orbit coupling, which is strong on Os, and can change which is lowest."], "caution": "Some of these results are doubtful; see the notes after them.", "values": {"magnetic_order": "antiferromagnetic", "kind_of_order_is_decided_in_this_method": true, "net_moment_μB_per_formula_unit": 0.0, "site_moments_μB": {"Os": [1.2, -1.2], "Cl": [0.05, -0.05]}, "with_spin_orbit": {"sizes_of_spin_moments_μB": {"Os": 1.08}}, "without_it_on_the_same_k_points": {"sizes_of_spin_moments_μB": {"Os": 1.2}}, "list_of_orders_from_another_structure_or_filling": [{"order": "the ground state's order (spins opposed in half of the Os–Os pairs at 7.18 Å and half at 7.25 Å)", "energy_meV_per_magnetic_atom": -29}, {"order": "spins opposed in 1/4 of the Os–Os pairs at 7.18 Å and 1/4 at 7.25 Å", "energy_meV_per_magnetic_atom": -26}, {"order": "parallel spins", "energy_meV_per_magnetic_atom": 0}, {"order": "spins opposed in all of the Os–Os pairs at 7.18 Å and half at 7.25 Å", "energy_meV_per_magnetic_atom": 8.0}]}, "structure": {"cell": {"a": 12.545, "b": 7.131, "c": 7.304, "beta": 124.4}, "sites": [["K", "4i", 0.2514, 0, 0.8003], ["Os", "2a", 0, 0, 0], ["I", "4i", 0.2555, 0, 0.3224], ["Cl", "8j", 0.0317, 0.2323, 0.8084]], "relaxed_in": "r²SCAN+rVV10", "starting_structure": "a calculated one from the Alexandria database"}, "ground_state": {"method": "r²SCAN+rVV10", "program": "dft", "energy_above_hull_meV_per_atom": 45}, "notes_on_the_results": {"notes": ["By their coarse meshes of k-points, the list's energies can be several meV off.", "The crystal's relaxation began in space group I4/mmm with 9 atoms in the primitive cell, and didn't keep that symmetry.", "Spins are parallel out to 7.13 Å, and opposed in all of the Os–Os pairs at 7.21 Å and in all at 7.30 Å. With its spins parallel, the net moment is 2.00 μB per formula unit, which counts the spin outside the spheres too.", "This is the lowest state found from eight collinear starts. The list's distances and energies, per Os, are from rougher runs with fewer k-points, on the structure to which parallel spins first relaxed. With the two compared states relaxed and with the full k-points, this state lies 1.0 meV per Os below parallel spins. The list leaves out further states, from +68 up.", "Parallel spins gain 133 meV per Os on leaving the crystal's symmetry, under which the electrons share a degenerate level's orbitals equally. That comes from filling some of those orbitals rather than others, together with the distortion, and mostly from the filling if the atoms hardly move. The comparison of the orders allows for it.", "The list is from before parallel spins gained 133 meV per Os, so its differences hold much of that gain, and aren't couplings of the spins.", "By the formula's charges, its Os has four 5d electrons, and in an octahedron spin–orbit coupling usually leaves such an ion with no moment (J = 0). So the real crystal may well have no moments on Os, and no order of them. In our tests K₂OsBr₆ and Ba₂YIrO₆ kept their moments even with the coupling, though both are really non-magnetic (Warzanowski et al., doi:10.1103/PhysRevB.108.125120, 2023; and Hammerath et al., arXiv:1707.06027, 2017)."]}}